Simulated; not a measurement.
{"formula": "Hf3ZrO8", "space_group": "I-42m", "property": "band gap", "method": {"name": "HSE06, without phonons or spin–orbit coupling, but for the values that name the coupling", "program": "dft"}, "notes": ["The change that spin–orbit coupling makes to the gap is from HSE06 made self-consistent with it.", "Coordinates of k are in the reciprocal axes of the conventional cell."], "structure": {"cell": {"a": 5.067, "c": 10.419}, "sites": [["Hf", "2a", 0, 0, 0], ["Hf", "4d", 0, 0.5, 0.25], ["Zr", "2b", 0, 0, 0.5], ["O", "8i", 0.2487, 0.2487, 0.0985], ["O", "8i", 0.2498, 0.2498, 0.3478]], "relaxed_in": "r²SCAN", "starting_structure": "an ordered model of a disordered alloy, made by putting other elements into a structure from the Materials Project or the Crystallography Open Database and relaxing it with the learned potential PET-OMat"}, "values": {"band_gap_eV": 6.15, "gap_type": "indirect", "valence_top_at": "zone-boundary point k = (0, 0, 1)", "conduction_bottom_at": "Γ", "least_direct_gap_eV": 6.19, "least_direct_gap_at": "Γ", "band_gap_with_spin_orbit_eV": 6.16, "least_direct_gap_with_spin_orbit_eV": 6.2}, "ground_state": {"method": "r²SCAN", "program": "dft", "energy_above_hull_meV_per_atom": 43, "band_gap_eV": 5.04, "band_gap_with_spin_orbit_eV": 5.04, "magnetic_order": "none"}, "notes_on_the_results": {"on_the_method": {"known_error": "In our tests on 19 crystals other than halides to which it gave over 6 eV, HSE06 missed the measured gap, mostly an edge of absorption, by 0.65 eV on average, and was usually too narrow."}}, "run_times": {"this_property": ["HSE06 single point with band energies (12 atoms, 75 k-points, bands at 6 k-points): 18 s on 16 vCPUs (AMD EPYC).", "HSE06 single point (12 atoms, 32 k-points): 10 s on 16 vCPUs (AMD EPYC).", "HSE06+SOC single point (12 atoms, 32 k-points): 63 s on 16 vCPUs (Intel Xeon).", "Together these used 24 vCPU-minutes."]}}